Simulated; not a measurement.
{"formula": "Zr", "space_group": "P6_3/mmc", "property": "dilute substitutional solute", "of": {"solute": "Se"}, "method": {"name": "r²SCAN supercell, relaxed in a fixed cell and corrected for its strain", "program": "dft", "known_error": "In pure non-magnetic metals, plain r²SCAN missed 22 measured heats of solution by 0.13 eV on average and up to 0.5, 32 changes of volume by 0.6 Å³ and up to 3.8, with transition metals' the worst, and 18 bindings with a vacancy by 0.07 eV and up to 0.2, and all three heats at saturation were 0.3 to 0.7 eV too high."}, "notes": ["One atom of Se took the place of one of Zr in a supercell of 48 atoms that repeats every 10.3 Å, and the atoms were relaxed in the fixed cell."], "values": {"replaces": "Zr", "heat_of_solution_from_its_element_eV": -1.01, "heat_of_solution_at_saturation_eV": 2.16, "change_of_volume_Å3_per_solute_atom": -10.6, "strongest_binding_with_a_neighbouring_vacancy_eV": 0.56}, "structure": {"cell": {"a": 3.246, "c": 5.153}, "sites": [["Zr", "2c", "1/3", "2/3", 0.25]], "relaxed_in": "r²SCAN", "starting_structure": "a measured one from the Crystallography Open Database"}, "ground_state": {"method": "r²SCAN", "program": "dft", "energy_above_hull_meV_per_atom": 12, "magnetic_order": "none"}, "notes_on_the_results": {"notes": ["Its heat of solution is −1.01 eV, counted from trigonal Se (space group P3_121), so dissolving it gives off heat. At saturation the heat is 2.16 eV, with a chemical potential, counted from the element at 0 K, of −3.17 eV for Se, in equilibrium with elemental Zr and solid Zr₂Se from the Materials Project. The higher the heat at saturation, the less dissolves.", "Relaxing moves the nearest atoms: 12 Zr by 0.04 Å inwards on average. The Se stays on the site, and as nearest neighbours has 12 Zr at 3.16 to 3.19 Å. By the cell's stress and the host's bulk modulus, each atom of Se would shrink the crystal by 10.6 Å³, or 45% of a mean atom's volume. For the fixed cell's strain, 0.02 eV has been taken off its energy there. This state has no moments, and no run started with one on the solute.", "Its binding energy with a vacancy of Zr at 3.19 Å is 0.56 eV, so they attract. There the Se hardly moves towards the empty site or away. With other neighbours it is 0.47 eV for Zr at 3.25 Å. Each is counted from the solute and the vacancy in cells of their own, with every cell corrected for its strain. In the cell that gives the binding of 0.56 eV, one Zr lies 5.6 Å away, about as far as the supercell reaches, yet its bond to one Zr, which is 4.5 Å from the defect, goes from 3.25 to 3.12 Å. So the distortion may be that of the defect and its copies together, and a lone one's may differ.", "No site between the atoms was calculated. The cell without a vacancy was relaxed again after the Se had been pushed 0.3 Å off its place, so that no symmetry could hold it. That gained no more than 0.02 eV. The cells with a vacancy kept their starting symmetry. A lower form may still have been missed. Zero-point motion and the entropy of vibrations are left out.", "The remaining notes are on the crystal's structure and ground state.", "r²SCAN puts another form of this element lower, and its energy above the hull is measured from that."]}, "run_times": {"this_property": ["Choice of a supercell: 3 s on 16 vCPUs (AMD EPYC).", "r²SCAN single point, 3 runs (2 atoms, 3,600 k-points): 5 to 8 s each on 4 vCPUs (AMD EPYC), summing to 20 s.", "r²SCAN single point, 8 runs: from 70 s (48 atoms, 3×3×3 k-mesh, spin-polarised) to 6.7 min (47 atoms, 3×3×3 k-mesh, spin-polarised) on 16 vCPUs (AMD EPYC), summing to 23 min.", "r²SCAN relaxation in a fixed cell, 9 runs (3×3×3 k-mesh): from 42 s (48 atoms, 4 steps) to 8.6 min (48 atoms, 7 steps) on 16 vCPUs, summing to 19 min.", "Together these used 11 vCPU-hours.", "Its runs, timed or not, include those on the perfect crystal, but not any shared ones behind its elements' energies and its competing phases."]}}